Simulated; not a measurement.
{"material": "amorphous Al₀.₈Si₀.₂N₁.₀₇ on monolayer WSe₂", "family": "amorphous insulators on monolayer channels", "design": {"channel": "WSe2", "host": "Al", "guest": "Si", "share": 0.2, "nitrogen": 1}, "what": "one periodic stack of amorphous Al₀.₈Si₀.₂N₁.₀₇ and monolayer WSe₂, with two interfaces", "formula": "Al64W12H8N88Se24Si16", "method": "A stack is periodic, with one perfect trigonal prismatic sheet of 12 formula units between the two faces of a film of the insulator. The film was melted and quenched alone by the learned potential PET-MAD, with every mass set to 25 u, and four hydrogens on each face, which extra anions balance (two H₂O in an oxide). Restraints kept it within 21 Å, the anions apart, and each hydrogen on an anion near its face. That potential, with D3's dispersion, laid the sheet on the film and set the stack's height. Then r²SCAN+rVV10 relaxed its atoms for up to about eight steps at Γ, and r²SCAN at one other k-point lined up the sheet and the film's middle by the potentials at their atoms. The insulator's edges are medians over 6 cells of the glass alone, which PET-MAD quenched and r²SCAN relaxed. They are from PBE0 with 1/ε∞ of exact exchange, in one snapshot of PET-MAD's zero-point and 300 K vibrations. The sheet is cut from the 2H crystal, as r²SCAN+rVV10 relaxes that. Its edges are the free sheet's in HSE06, each moved as spin–orbit coupling moves r²SCAN's. The code is our DFT code, but for the crystal, the spin–orbit shifts and the glass's ε∞, which are VASP's.", "check_against_measurements": {"summary": "This method failed its check, against 20 barriers for holes by photoemission on MoS₂ and WS₂ of one or more layers. A change of insulator was 1.31 eV off (root mean square), where 0.5 was allowed and predicting no change gives 1.28. The values were 1.0 eV off, and the worst, one each of TiO₂ and ZnO, 2.5 eV. Three changes of channel on silica were 0.95 eV off, against 0.57. Six conduction edges by internal photoemission were from 0.4 eV too low to 1.4 eV too high. These figures are from before hydrogen was tethered to the anions in the melt. The channel's gap, which the barrier for electrons subtracts, is unchecked, as are the density, the permittivity and the bonds.", "properties": {}}, "caveats": ["The barriers rest on the dipoles of the film's faces, which the potential and the assumed amount of hydrogen set, and the standard errors leave that out. The potential feels no long-range field, and nothing keeps a film unpolarised. So a stack's barriers are for the film's middle, between faces whose own can differ by 2 eV. An insulator that is grown on a sheet may meet it quite differently, and its screening of the sheet's gap isn't included.", "A stack has a gap if r²SCAN gives it over 0.3 eV at its one k-point. The others are averaged in, and the mean is unsound if they are the majority.", "By our own rule, a cell is partly crystallised if its cations' strongest Bragg peak is over half a perfect crystal's. Glassy ones have 0.15 to 0.4 of it, and some lie between.", "The hybrid's gaps of these glasses can miss those of real films by about 2 eV either way. Silica's is 9.9 eV against a measured 8.9 (Afanas'ev and Stesmans, 2000).", "The quick quench leaves defects in some films, such as molecules of water, or silicon with under four anions."], "this_stack": {"electron_barrier_ev": 1.595, "hole_barrier_ev": 0.825, "r2scan_gap_at_one_k_point_ev": 1.27}, "mean_of_all_stacks": {"electron_barrier_ev": 1.267, "hole_barrier_ev": 1.153, "percent_with_a_gap": 100.0}, "partly_crystallised": false, "strongest_bragg_peak_of_the_cations": 0.148, "closest_pair_across_without_hydrogen": {"atoms": "Se–N", "angstrom": 3.02}, "hydrogens_on_no_anion": 0, "oxygens_with_two_or_more_hydrogens": 0, "silicons_with_under_four_anions": 2, "quench_ps": 14.4, "structure_from_learned_potential": {"lattice_angstrom": [[11.424, 0.0, 0.0], [-5.712, 9.894, 0.0], [0.0, 0.0, 25.649]], "sites_fractional": [["W", 0.1235, 0.6481, 0.0709], ["Se", 0.7914, 0.3158, 0.0057], ["Se", 0.7919, 0.3155, 0.1357], ["W", 0.2912, 0.9835, 0.0713], ["Se", 0.9573, 0.6487, 0.0059], ["Se", 0.9576, 0.6481, 0.1361], ["W", 0.1243, 0.1491, 0.0708], ["Se", 0.7883, 0.8145, 0.009], ["Se", 0.7896, 0.8131, 0.135], ["W", 0.2909, 0.4819, 0.0705], ["Se", 0.958, 0.149, 0.0055], ["Se", 0.9589, 0.1504, 0.1353], ["W", 0.4581, 0.8158, 0.0708], ["Se", 0.1245, 0.4824, 0.0056], ["Se", 0.1247, 0.4821, 0.1356], ["W", 0.4575, 0.3155, 0.0711], ["Se", 0.1238, 0.9819, 0.0065], ["Se", 0.1239, 0.9825, 0.1362], ["W", 0.6217, 0.6451, 0.0711], ["Se", 0.2911, 0.3152, 0.0056], ["Se", 0.2899, 0.3152, 0.1358], ["W", 0.7908, 0.9837, 0.0713], ["Se", 0.4576, 0.6488, 0.0057], ["Se", 0.4576, 0.6487, 0.1354], ["W", 0.6248, 0.1497, 0.0708], ["Se", 0.2902, 0.8156, 0.007], ["Se", 0.2914, 0.8158, 0.1353], ["W", 0.7908, 0.4816, 0.0709], ["Se", 0.458, 0.1492, 0.006], ["Se", 0.458, 0.1495, 0.1361], ["W", 0.9582, 0.8147, 0.0714], ["Se", 0.6241, 0.4808, 0.0057], ["Se", 0.6241, 0.4808, 0.1363], ["W", 0.9581, 0.316, 0.0705], ["Se", 0.6243, 0.9826, 0.0061], ["Se", 0.6234, 0.9827, 0.1356], ["Al", 0.8743, 0.5975, 0.6908], ["N", 0.4051, 0.0645, 0.3057], ["Al", 0.3473, 0.0206, 0.6086], ["N", 0.0583, 0.6493, 0.6747], ["N", 0.3165, 0.5139, 0.5488], ["N", 0.5625, 0.408, 0.8107], ["N", 0.8134, 0.9551, 0.236], ["N", 0.82, 0.5015, 0.877], ["Al", 0.2133, 0.3211, 0.5234], ["Si", 0.7043, 0.183, 0.37], ["Al", 0.9266, 0.4831, 0.3607], ["N", 0.224, 0.166, 0.5539], ["Al", 0.3127, 0.5139, 0.6237], ["N", 0.8719, 0.0372, 0.4349], ["Al", 0.3503, 0.5132, 0.8004], ["Si", 0.1102, 0.7811, 0.5438], ["N", 0.1101, 0.5227, 0.3459], ["Si", 0.5932, 0.6087, 0.3991], ["N", 0.136, 0.0716, 0.2699], ["Al", 0.889, 0.9771, 0.8557], ["N", 0.7818, 0.1627, 0.7738], ["N", 0.7035, 0.9594, 0.5337], ["Al", 0.896, 0.7848, 0.3637], ["Al", 0.1755, 0.0236, 0.8454], ["N", 0.6293, 0.015, 0.3612], ["Al", 0.6785, 0.4399, 0.3944], ["Al", 0.7434, 0.9391, 0.3829], ["N", 0.1048, 0.6931, 0.4288], ["N", 0.9601, 0.8103, 0.7012], ["Al", 0.9631, 0.3049, 0.7758], ["Si", 0.1186, 0.6079, 0.6164], ["N", 0.956, 0.3201, 0.8517], ["N", 0.7869, 0.6714, 0.8019], ["Al", 0.161, 0.5877, 0.7189], ["Si", 0.0612, 0.7337, 0.3015], ["N", 0.1749, 0.7328, 0.2601], ["Al", 0.4522, 0.0123, 0.8577], ["N", 0.2953, 0.3575, 0.7583], ["Al", 0.3683, 0.0334, 0.7437], ["N", 0.7441, 0.9958, 0.8747], ["N", 0.9071, 0.6013, 0.3095], ["N", 0.8789, 0.8262, 0.8964], ["N", 0.6372, 0.3737, 0.325], ["Al", 0.4214, 0.2852, 0.7696], ["N", 0.9675, 0.4644, 0.5999], ["N", 0.7771, 0.9874, 0.6918], ["N", 0.6336, 0.2418, 0.4134], ["N", 0.9282, 0.9402, 0.53], ["N", 0.8373, 0.9197, 0.7846], ["Si", 0.2107, 0.2031, 0.4076], ["Al", 0.1602, 0.1846, 0.7845], ["N", 0.9454, 0.7894, 0.4321], ["Al", 0.7227, 0.0897, 0.6491], ["Al", 0.1526, 0.3219, 0.708], ["Si", 0.6895, 0.5209, 0.7695], ["N", 0.5259, 0.7139, 0.8138], ["N", 0.4535, 0.0356, 0.5489], ["Al", 0.6746, 0.7356, 0.7778], ["Al", 0.1096, 0.304, 0.8707], ["Al", 0.437, 0.9512, 0.3558], ["N", 0.4862, 0.7964, 0.7127], ["Al", 0.1988, 0.8149, 0.8421], ["Al", 0.7577, 0.8319, 0.5603], ["N", 0.7288, 0.7742, 0.6328], ["Al", 0.9466, 0.2226, 0.4216], ["N", 0.3303, 0.1928, 0.369], ["N", 0.2687, 0.6379, 0.6529], ["N", 0.5474, 0.9207, 0.6271], ["N", 0.8773, 0.2585, 0.4808], ["Al", 0.207, 0.2521, 0.2634], ["Al", 0.96, 0.9423, 0.4597], ["N", 0.0468, 0.2485, 0.272], ["N", 0.2634, 0.4635, 0.8655], ["N", 0.1908, 0.6922, 0.5596], ["N", 0.9447, 0.6545, 0.5251], ["Si", 0.0348, 0.1992, 0.6096], ["N", 0.2864, 0.9823, 0.8846], ["N", 0.2821, 0.5927, 0.4381], ["Al", 0.2607, 0.6228, 0.8607], ["Al", 0.6557, 0.3594, 0.8566], ["N", 0.1198, 0.2853, 0.387], ["N", 0.5105, 0.2134, 0.7296], ["Al", 0.5948, 0.809, 0.4876], ["Al", 0.118, 0.8332, 0.6676], ["N", 0.0372, 0.2411, 0.5436], ["N", 0.7235, 0.3408, 0.5378], ["N", 0.4551, 0.2127, 0.6172], ["N", 0.4333, 0.2075, 0.4812], ["Al", 0.2513, 0.0859, 0.497], ["N", 0.3172, 0.9237, 0.6773], ["Al", 0.4577, 0.2685, 0.3128], ["Si", 0.6453, 0.6019, 0.6538], ["Al", 0.2253, 0.0319, 0.3171], ["Al", 0.4444, 0.1548, 0.4155], ["Al", 0.8876, 0.91, 0.667], ["Al", 0.4201, 0.7813, 0.7761], ["Al", 0.8274, 0.5073, 0.5709], ["Si", 0.8446, 0.0555, 0.7499], ["N", 0.3727, 0.9153, 0.795], ["N", 0.4367, 0.5511, 0.3617], ["N", 0.4202, 0.8207, 0.8861], ["N", 0.0181, 0.178, 0.7494], ["N", 0.5689, 0.4762, 0.4376], ["Al", 0.8715, 0.0835, 0.5083], ["Al", 0.7666, 0.3282, 0.4682], ["N", 0.6403, 0.6043, 0.7217], ["Al", 0.8891, 0.684, 0.8584], ["Al", 0.5965, 0.2975, 0.6627], ["N", 0.6222, 0.6264, 0.2703], ["N", 0.7218, 0.2427, 0.6726], ["Al", 0.914, 0.3122, 0.5522], ["N", 0.3866, 0.3609, 0.2762], ["Si", 0.3993, 0.8263, 0.6666], ["Al", 0.2792, 0.4462, 0.4072], ["Si", 0.9477, 0.6493, 0.4565], ["Al", 0.9074, 0.3475, 0.6585], ["N", 0.4713, 0.3994, 0.5426], ["N", 0.6134, 0.1805, 0.8596], ["Si", 0.1947, 0.642, 0.3965], ["N", 0.3363, 0.7596, 0.3547], ["N", 0.1195, 0.6473, 0.8731], ["Al", 0.5839, 0.8399, 0.8671], ["N", 0.8432, 0.9028, 0.3325], ["Si", 0.4915, 0.5531, 0.5569], ["Al", 0.3713, 0.929, 0.4866], ["Al", 0.9674, 0.4856, 0.8719], ["N", 0.268, 0.106, 0.7829], ["Si", 0.4518, 0.365, 0.4779], ["N", 0.2611, 0.6167, 0.7811], ["Al", 0.7286, 0.8096, 0.2759], ["Al", 0.5357, 0.2284, 0.5459], ["Al", 0.7185, 0.549, 0.3026], ["Al", 0.9646, 0.0544, 0.277], ["N", 0.3521, 0.5884, 0.2648], ["Al", 0.7606, 0.1554, 0.8493], ["Al", 0.2917, 0.6446, 0.5131], ["N", 0.0394, 0.4051, 0.7148], ["N", 0.4852, 0.5353, 0.6258], ["Al", 0.0719, 0.0036, 0.5764], ["N", 0.7279, 0.6266, 0.367], ["Al", 0.3561, 0.2918, 0.5993], ["N", 0.4388, 0.8139, 0.5019], ["N", 0.875, 0.2862, 0.3633], ["Si", 0.4537, 0.5297, 0.2899], ["Al", 0.2514, 0.6473, 0.2967], ["N", 0.1409, 0.8915, 0.5981], ["Al", 0.6936, 0.2589, 0.7433], ["Al", 0.1533, 0.8808, 0.4216], ["Al", 0.0433, 0.3321, 0.3292], ["N", 0.1, 0.8609, 0.343], ["N", 0.8472, 0.4913, 0.4267], ["Al", 0.5419, 0.9396, 0.5562], ["N", 0.0552, 0.8413, 0.8243], ["Al", 0.6235, 0.8356, 0.668], ["N", 0.3607, 0.9716, 0.4164], ["N", 0.7842, 0.4569, 0.7423], ["N", 0.7362, 0.5188, 0.636], ["N", 0.6091, 0.7696, 0.417], ["N", 0.1964, 0.3286, 0.6382], ["Al", 0.9377, 0.8237, 0.7714], ["N", 0.0819, 0.1265, 0.8549], ["N", 0.2934, 0.3354, 0.4568], ["N", 0.0178, 0.0537, 0.6336], ["N", 0.8861, 0.2037, 0.6176], ["N", 0.6135, 0.6884, 0.5283], ["Al", 0.4365, 0.7041, 0.3922], ["N", 0.1386, 0.0538, 0.4389], ["N", 0.1961, 0.901, 0.4973], ["H", 0.4262, 0.0435, 0.2694], ["H", 0.7867, 0.986, 0.2038], ["H", 0.3454, 0.5812, 0.2254], ["H", 0.1303, 0.6863, 0.226], ["H", 0.9563, 0.8675, 0.9229], ["H", 0.4013, 0.8218, 0.925], ["H", 0.2725, 0.9724, 0.9238], ["H", 0.7959, 0.7919, 0.9199]]}, "structure_after_r2scan": {"lattice_angstrom": [[11.424, 0.0, 0.0], [-5.712, 9.894, 0.0], [0.0, 0.0, 25.649]], "sites_fractional": [["W", 0.9883, 0.6551, 0.0694], ["Se", 0.6546, 0.323, 0.0044], ["Se", 0.6546, 0.3221, 0.1354], ["W", 0.1566, 0.9901, 0.0691], ["Se", 0.82, 0.653, 0.0056], ["Se", 0.8223, 0.6562, 0.1353], ["W", 0.9883, 0.1567, 0.0698], ["Se", 0.6551, 0.821, 0.0037], ["Se", 0.6526, 0.8193, 0.1337], ["W", 0.154, 0.4877, 0.0688], ["Se", 0.8216, 0.1564, 0.0041], ["Se", 0.8209, 0.1554, 0.1348], ["W", 0.3209, 0.8221, 0.0688], ["Se", 0.9871, 0.4876, 0.004], ["Se", 0.9885, 0.4885, 0.1346], ["W", 0.3217, 0.3225, 0.0688], ["Se", 0.9894, 0.9918, 0.0055], ["Se", 0.9909, 0.9896, 0.1344], ["W", 0.4872, 0.6537, 0.0685], ["Se", 0.1535, 0.3209, 0.0033], ["Se", 0.1557, 0.3228, 0.1346], ["W", 0.6554, 0.9886, 0.069], ["Se", 0.32, 0.6539, 0.0039], ["Se", 0.3208, 0.6553, 0.1334], ["W", 0.4886, 0.1568, 0.0697], ["Se", 0.1533, 0.8214, 0.0039], ["Se", 0.1554, 0.8233, 0.1343], ["W", 0.6538, 0.4881, 0.0703], ["Se", 0.3228, 0.1567, 0.0039], ["Se", 0.3216, 0.1565, 0.1348], ["W", 0.8221, 0.8223, 0.0697], ["Se", 0.489, 0.4881, 0.0036], ["Se", 0.4866, 0.4884, 0.1348], ["W", 0.8207, 0.3219, 0.0696], ["Se", 0.4895, 0.991, 0.0046], ["Se", 0.488, 0.9882, 0.1342], ["Al", 0.9026, 0.5978, 0.6915], ["N", 0.4316, 0.0601, 0.3049], ["Al", 0.375, 0.0187, 0.6084], ["N", 0.0869, 0.6493, 0.6748], ["N", 0.3446, 0.5124, 0.5492], ["N", 0.5904, 0.4082, 0.8113], ["N", 0.8375, 0.9467, 0.2349], ["N", 0.8462, 0.5027, 0.879], ["Al", 0.2401, 0.3192, 0.5234], ["Si", 0.7316, 0.1847, 0.3686], ["Al", 0.9554, 0.48, 0.3604], ["N", 0.2516, 0.165, 0.5538], ["Al", 0.3408, 0.5123, 0.6242], ["N", 0.9003, 0.0356, 0.4345], ["Al", 0.377, 0.5138, 0.801], ["Si", 0.1387, 0.7802, 0.5439], ["N", 0.1393, 0.5211, 0.3456], ["Si", 0.6227, 0.6064, 0.3984], ["N", 0.1599, 0.0638, 0.2694], ["Al", 0.9163, 0.9785, 0.8565], ["N", 0.8104, 0.1639, 0.7746], ["N", 0.7321, 0.959, 0.5334], ["Al", 0.924, 0.7824, 0.3639], ["Al", 0.2025, 0.0245, 0.8462], ["N", 0.6588, 0.0163, 0.3599], ["Al", 0.7061, 0.4355, 0.395], ["Al", 0.7717, 0.9386, 0.3823], ["N", 0.134, 0.691, 0.4293], ["N", 0.9876, 0.8083, 0.7021], ["Al", 0.9914, 0.3063, 0.7772], ["Si", 0.1475, 0.6073, 0.6169], ["N", 0.9838, 0.3212, 0.8535], ["N", 0.8135, 0.6717, 0.8029], ["Al", 0.1891, 0.5878, 0.7195], ["Si", 0.0874, 0.7275, 0.3007], ["N", 0.2032, 0.7285, 0.2597], ["Al", 0.4798, 0.013, 0.8583], ["N", 0.3232, 0.3584, 0.759], ["Al", 0.3961, 0.0338, 0.7445], ["N", 0.7709, 0.9972, 0.8753], ["N", 0.9348, 0.5931, 0.3074], ["N", 0.8986, 0.8249, 0.8986], ["N", 0.6656, 0.3666, 0.3255], ["Al", 0.4492, 0.2859, 0.7701], ["N", 0.9969, 0.4631, 0.6005], ["N", 0.8059, 0.9875, 0.6924], ["N", 0.6622, 0.2397, 0.4143], ["N", 0.9567, 0.9397, 0.5301], ["N", 0.8656, 0.9202, 0.7853], ["Si", 0.2389, 0.2001, 0.407], ["Al", 0.1881, 0.1862, 0.7858], ["N", 0.9727, 0.7868, 0.4325], ["Al", 0.7515, 0.0899, 0.6494], ["Al", 0.1801, 0.3226, 0.7089], ["Si", 0.7174, 0.5216, 0.7703], ["N", 0.5539, 0.715, 0.815], ["N", 0.4823, 0.0341, 0.5491], ["Al", 0.7024, 0.7366, 0.7786], ["Al", 0.1377, 0.3054, 0.873], ["Al", 0.4652, 0.9487, 0.3556], ["N", 0.5155, 0.7996, 0.7138], ["Al", 0.2247, 0.8147, 0.8434], ["Al", 0.7857, 0.8324, 0.5604], ["N", 0.7579, 0.7745, 0.6331], ["Al", 0.9739, 0.2205, 0.4211], ["N", 0.358, 0.1889, 0.3687], ["N", 0.2978, 0.6378, 0.6534], ["N", 0.5756, 0.9189, 0.6272], ["N", 0.9089, 0.259, 0.4808], ["Al", 0.2317, 0.2449, 0.2657], ["Al", 0.9879, 0.9407, 0.4597], ["N", 0.0714, 0.2425, 0.2722], ["N", 0.2921, 0.4642, 0.8664], ["N", 0.2199, 0.6919, 0.5602], ["N", 0.9734, 0.6519, 0.5255], ["Si", 0.0641, 0.1987, 0.6106], ["N", 0.3142, 0.9833, 0.8852], ["N", 0.3113, 0.5901, 0.438], ["Al", 0.2888, 0.6237, 0.8624], ["Al", 0.6827, 0.3599, 0.8578], ["N", 0.1481, 0.2828, 0.3864], ["N", 0.5384, 0.2139, 0.7299], ["Al", 0.6231, 0.8081, 0.4872], ["Al", 0.1463, 0.8331, 0.668], ["N", 0.0644, 0.2384, 0.5443], ["N", 0.7535, 0.3378, 0.5383], ["N", 0.4835, 0.2112, 0.6167], ["N", 0.461, 0.2054, 0.4816], ["Al", 0.2785, 0.0848, 0.497], ["N", 0.3457, 0.9231, 0.6776], ["Al", 0.4852, 0.2628, 0.3122], ["Si", 0.674, 0.6019, 0.6539], ["Al", 0.2512, 0.0251, 0.3163], ["Al", 0.4725, 0.1527, 0.4158], ["Al", 0.9164, 0.9095, 0.6677], ["Al", 0.4471, 0.7819, 0.777], ["Al", 0.8571, 0.5048, 0.5713], ["Si", 0.8732, 0.0564, 0.7506], ["N", 0.3988, 0.915, 0.796], ["N", 0.4655, 0.5477, 0.3613], ["N", 0.4467, 0.8196, 0.887], ["N", 0.0462, 0.1788, 0.7505], ["N", 0.5967, 0.4738, 0.4375], ["Al", 0.9008, 0.0825, 0.508], ["Al", 0.7974, 0.3274, 0.4684], ["N", 0.67, 0.6062, 0.722], ["Al", 0.9133, 0.6849, 0.8602], ["Al", 0.6241, 0.2971, 0.6626], ["N", 0.6505, 0.6184, 0.2696], ["N", 0.7505, 0.2432, 0.6731], ["Al", 0.9417, 0.3097, 0.5527], ["N", 0.4125, 0.355, 0.2754], ["Si", 0.4281, 0.8262, 0.6669], ["Al", 0.3072, 0.4434, 0.407], ["Si", 0.976, 0.647, 0.4566], ["Al", 0.9365, 0.347, 0.6592], ["N", 0.5009, 0.3994, 0.5424], ["N", 0.6408, 0.1812, 0.8605], ["Si", 0.2235, 0.6398, 0.3966], ["N", 0.3653, 0.7572, 0.355], ["N", 0.1471, 0.6475, 0.8746], ["Al", 0.6113, 0.8406, 0.8685], ["N", 0.87, 0.8987, 0.3319], ["Si", 0.5197, 0.5522, 0.5569], ["Al", 0.3995, 0.9278, 0.4869], ["Al", 0.9939, 0.4866, 0.8743], ["N", 0.295, 0.1066, 0.7835], ["Si", 0.48, 0.363, 0.478], ["N", 0.2884, 0.6176, 0.7818], ["Al", 0.7549, 0.8018, 0.275], ["Al", 0.5647, 0.226, 0.5455], ["Al", 0.7476, 0.5425, 0.3023], ["Al", 0.9884, 0.0478, 0.2766], ["N", 0.3838, 0.588, 0.2644], ["Al", 0.7889, 0.1576, 0.8502], ["Al", 0.3199, 0.643, 0.5129], ["N", 0.0672, 0.4052, 0.7158], ["N", 0.5142, 0.5355, 0.626], ["Al", 0.0997, 0.0026, 0.5765], ["N", 0.7571, 0.6225, 0.3665], ["Al", 0.3847, 0.2901, 0.5987], ["N", 0.467, 0.8127, 0.5017], ["N", 0.903, 0.2855, 0.3633], ["Si", 0.4817, 0.5245, 0.2892], ["Al", 0.2819, 0.6457, 0.2968], ["N", 0.169, 0.8906, 0.5984], ["Al", 0.7223, 0.2601, 0.7436], ["Al", 0.1815, 0.8785, 0.4219], ["Al", 0.0706, 0.3297, 0.3288], ["N", 0.1253, 0.8539, 0.3425], ["N", 0.8762, 0.4895, 0.4265], ["Al", 0.5708, 0.9386, 0.5562], ["N", 0.0801, 0.8412, 0.8264], ["Al", 0.6521, 0.8353, 0.669], ["N", 0.3888, 0.9693, 0.4164], ["N", 0.813, 0.4582, 0.7432], ["N", 0.7639, 0.517, 0.6366], ["N", 0.6377, 0.7678, 0.4166], ["N", 0.2242, 0.3277, 0.639], ["Al", 0.9648, 0.8234, 0.7724], ["N", 0.1095, 0.1281, 0.8561], ["N", 0.3208, 0.3326, 0.4569], ["N", 0.048, 0.053, 0.6345], ["N", 0.916, 0.2034, 0.6188], ["N", 0.6413, 0.6883, 0.5285], ["Al", 0.4649, 0.7007, 0.392], ["N", 0.1668, 0.0515, 0.4386], ["N", 0.2252, 0.9004, 0.4976], ["H", 0.452, 0.0377, 0.2687], ["H", 0.8103, 0.98, 0.2036], ["H", 0.3791, 0.5835, 0.2249], ["H", 0.1566, 0.6747, 0.2269], ["H", 0.9748, 0.8652, 0.9254], ["H", 0.4278, 0.8239, 0.9255], ["H", 0.3006, 0.9735, 0.9244], ["H", 0.8147, 0.7915, 0.9215]]}, "definitions": "The barrier for holes is the channel's valence edge less the insulator's, and that for electrons is the insulator's conduction edge less the channel's. By our own rule, the glass's valence edge passes over one filled level for every 20 anions, which in oxides usually puts it 0.2 to 0.7 eV under the highest, and with nitrogen can put it further. Its conduction edge passes over up to as many empty levels that are spread over fewer than ten atoms.", "run_times": ["r²SCAN and HSE06 on the channel in our DFT code, 2 runs (3 to 12 atoms): 24 to 45 s each on 16 vCPUs (AMD EPYC, Intel Xeon).", "melt, quench and vibrations of the glass with PET-MAD, 6 runs (124 atoms): 2,650 to 3,877 s each on 4 vCPUs (AMD EPYC).", "r²SCAN relaxation of the glass in our DFT code, 6 runs (124 atoms): 91 to 128 s each on 16 vCPUs (AMD EPYC, Intel Xeon).", "levels of the glass in our DFT code, once with HSE06 and twice with dielectric-dependent PBE0, 6 runs (124 atoms): 91 to 325 s each on 16 vCPUs (AMD EPYC).", "melt and quench of the film with PET-MAD, 16 runs (176 atoms): 1,138 to 3,242 s each on 4 vCPUs (AMD EPYC, Intel Xeon).", "relaxation of the sheet on the film with PET-MAD and D3, 16 runs (212 atoms): 374 to 795 s each on 4 vCPUs (AMD EPYC, Intel Xeon).", "r²SCAN+rVV10 relaxation of the stack in our DFT code, 16 runs (212 atoms): 62 to 147 s each on 16 vCPUs (AMD EPYC, Intel Xeon)."]}